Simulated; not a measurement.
{"formula": "In2TeO6", "space_group": "P321", "property": "point defect", "of": {"defect": "Nd on In's site", "site": ["In", "3e", 0.3698, 0, 0]}, "method": {"name": "r²SCAN supercell at one k-point, searched from several starting structures in PBEsol, corrected for its size, and set against HSE06's band edges, with the 4f electrons of Nd held in the core, as many as Nd³⁺ has", "program": "VASP 6.6.1, with our DFT code for the band edges and the permittivity, and pydefect 0.10.1 for the correction", "known_error": "This sort of defect wasn't checked systematically, but donors' levels deeper than 0.1 eV were 0.4 eV from measured ones on average, and anion vacancies' 0.6 eV; any level at which the 4f shell of Nd gains or loses an electron is missing, and so is any charge that needs one; formation energies were 0.5 eV off for Schottky and Frenkel pairs, nearly all in halides, and a like calculation of neutral oxygen vacancies was 0.8 eV off."}, "notes": ["The 4f electrons of Nd are held in the core, so any band edge, level or trapping that they would bring is left out.", "O₂ is taken as no richer than at 1000 K and 1 bar, and all else is at 0 K.", "An electron that might trap itself beside it wasn't sought. Only the nearest neighbours are listed, so longer bonds may be left out. HSE06 often makes so wide a gap too narrow, by a few tenths of an eV or, in the widest, by over 2 eV, so levels may lie further from one edge or both than is given, and one just inside the true gap may be missed. The edges' error also passes into the formation energies of charged states, and of those with a shallow or localised carrier.", "The remaining notes are on the crystal's structure and ground state.", "The gap of an oxide of Zn, Cd, In or tetravalent Sn in r²SCAN is often half the real one."], "caution": "Some of these results are doubtful; see the notes after them.", "structure": {"cell": {"a": 8.923, "c": 4.845}, "sites": [["In", "3e", 0.3698, 0, 0], ["In", "3f", 0.7065, 0, 0.5], ["Te", "1a", 0, 0, 0], ["Te", "2d", "1/3", "2/3", 0.4913], ["O", "6g", 0.0864, 0.2059, 0.2194], ["O", "6g", 0.1285, 0.5887, 0.2677], ["O", "6g", 0.2206, 0.46, 0.7148]], "relaxed_in": "r²SCAN", "starting_structure": "a calculated one from the Materials Project"}, "values": {"host_band_gap_eV": 3.09, "stable_charges": [0], "transition_levels": [], "formation_energy_with_fermi_level_at_valence_band_top_eV": {"0": 0.24}, "formation_energy_with_fermi_level_in_mid_gap_eV": 0.24, "growth_for_these_energies": {"favours_the_defect": "most", "chemical_potentials_from_elements_at_0_K_eV": {"Nd": -7.45, "In": -2.4}, "in_equilibrium_with": ["solid Nd₂TeO₆ from the Materials Project"]}}, "ground_state": {"method": "r²SCAN", "program": "our DFT code", "energy_above_hull_meV_per_atom": 0, "magnetic_order": "none"}, "notes_on_the_results": {"notes": ["Charges from +2 to −2 were calculated, in a supercell of 81 atoms whose images lie 10.2 Å apart. There, at one mean-value k-point, away from Γ, VASP relaxed 18 defect structures with PBEsol, and then, with r²SCAN, the best at each charge that the defect held. A relaxation stops, often at its first step in the second functional, once it is predicted to gain under 4 meV more in the first or 8 meV in the second, and that gain is counted. One that runs out of steps may have up to 50 meV left. The size correction (after Kumagai and Oba) uses a static permittivity of 11.3 to 11.7 by axis. Of two sites it is on the one that is lowest at a charge of 0, by 0.69 eV in PBEsol. Its other charges were started only there, and on another site its levels may differ.", "Aligned by the mean electrostatic potential, HSE06's valence-band top lies 0.82 eV below r²SCAN's, and its conduction-band bottom 0.24 eV above r²SCAN's, whose gap is 2.03 eV with the supercell's settings. These values leave out spin–orbit coupling, which hardly changes the ground state's gap. Unless it is said below, a deep level stays put while those edges move, so its depth changes by that edge's shift.", "At a charge of 0, it has 6 O at 2.25 to 2.43 Å, where In had 6 O at 2.14 to 2.23 Å. At a charge of +1 the defect has the localised hole. 67% of its orbital is on one O, with 22% on another O nearby. The first O's bond to Te, of 1.93 Å, lengthens by 0.08 Å, and its 2 bonds to In, of 2.13 to 2.22 Å, lengthen by between 0.09 and 0.13 Å. Farther out, one O at 2.76 Å moves most, by 0.24 Å inwards.", "The following capture's numbers are only for information, and aren't settled, since the energy of one of its two charges isn't. At a charge of +1 the defect can capture an electron from the conduction-band bottom, which frees 2.37 eV. The atoms then move, by 3.3 amu^½ Å in mass-weighted distance, and give 1.17 eV to phonons, so the emission peaks at 1.20 eV. Of that relaxation, 0.29 eV is the correction for the cell's size, mostly for the ions' polarisation beyond it. The motion and its forces are only those within the cell. By the forces that set off that motion, the phonons' mean energy is 51 meV, and so the Huang–Rhys factor is 23. That makes the band 0.57 eV wide at half its height in the cold, and 0.66 eV at 300 K. The two states' parabolas cross 0.31 eV up, which is the classical barrier to capture without light. Any error in HSE06's gap passes into these energies.", "A hole traps itself beside it by 0.71 eV, and in the perfect crystal by 0.70 eV, so the defect hardly binds it, and the energy and levels at a charge of +1 aren't counted.", "These numbers aren't settled, and are only for information. With the Fermi level at the valence-band top, the formation energy came out at 0.36 eV at a charge of +2 and −0.47 eV at +1. A localised carrier's energy is from an orbital of the distorted cell without it, and moves with its band edge from r²SCAN to HSE06. Counted from the valence-band top, the runs put the level (+1/0) at 0.71 eV.", "The remaining notes are on the crystal's structure and ground state.", "An estimate puts this formula's other structure higher. It rests on a stored DFT result in our DFT code's r²SCAN+rVV10, shifted by a fit to the scale of our DFT code's r²SCAN. Only the shift depends on a structure that a learned potential relaxed."]}, "run_times": {"this_property": ["Our DFT code, r²SCAN single point (27 atoms, 36 k-points): 20 s on 4 vCPUs (Intel Xeon 6975P-C).", "Our DFT code, HSE06 single point with band energies (27 atoms, 36 k-points, bands at 1 k-point): 66 s on 16 vCPUs (AMD EPYC).", "Our DFT code, r²SCAN single point with band energies (27 atoms, 72 k-points, bands at 4 k-points): 27 s on 4 vCPUs (Intel Xeon 6975P-C).", "Our DFT code, r²SCAN DFPT Γ-point phonons, permittivity and Born charges with their ground state (27 atoms, 45 k-points, further k-points of its own for the field's response): 2.2 min on 16 vCPUs (AMD EPYC).", "pydefect, finite-size charge corrections, 20 runs: 2 to 4 s each on 4 vCPUs, summing to 52 s.", "Its runs, timed or not, include those on the perfect crystal, and any on an element, but not those behind its hull of competing phases."]}}